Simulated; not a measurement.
{"formula": "BaSrW2O8", "space_group": "I-4m2", "property": "elastic stiffness", "method": {"name": "r²SCAN, from the stresses under strains of about 1% with the atoms relaxed, at 0 K", "program": "dft", "known_error": "In our tests of r²SCAN on semiconductors and insulators without moments, the bulk modulus was typically 6% from the measured one (167 crystals), and the shear modulus 4%, mostly too high (57)."}, "notes": ["The constants are the independent ones, in Voigt's notation, with x along a and y in the plane of a and b.", "The first three moduli are a polycrystal's, as Hill's means of Reuss's and Voigt's bounds, and they give the sound speeds and the Debye temperature. The hydrostatic bulk modulus is a single crystal's, in the limit of zero pressure. The minimum conductivity is Cahill's estimate of what vibrations alone would carry in the same solid fully disordered, at high temperature, and isn't the crystal's.", "An elastically stable crystal can still have unstable vibrations.", "The values leave out spin–orbit coupling.", "The remaining notes are on the crystal's structure and ground state.", "In a wide-gap oxide of Ti, V, Nb, Ta, Mo or W, the gap in r²SCAN is typically 0 to 15% below the measured edge of absorption, by our tests."], "caution": "Some of these results are doubtful; see the notes after them.", "values": {"bulk_modulus_GPa": 61.2, "shear_modulus_GPa": 17.6, "young_modulus_GPa": 48.2, "poisson_ratio": 0.37, "elastically_stable": true, "elastic_constants_GPa": {"C11": 115, "C12": 21.1, "C13": 36.3, "C33": 140, "C44": 17.8, "C66": 2.6}, "density_g_per_cm3": 5.5, "hydrostatic_bulk_modulus_GPa": 60.5, "bulk_modulus_bounds_GPa": [60.5, 61.9], "shear_modulus_bounds_GPa": [9.2, 26.0], "universal_anisotropy_index": 9.1, "bulk_over_shear_modulus": 3.47, "young_moduli_along_x_y_z_GPa": [104, 104, 121], "linear_compressibilities_along_x_y_z_per_TPa": [6.34, 6.34, 3.85], "longitudinal_sound_speed_km_per_s": 3.92, "transverse_sound_speed_km_per_s": 1.79, "mean_sound_speed_km_per_s": 2.02, "debye_temperature_K": 229, "minimum_lattice_thermal_conductivity_W_per_m_K": 0.6}, "structure": {"cell": {"a": 7.871, "c": 7.028}, "sites": [["Ba", "2a", 0, 0, 0], ["Sr", "2c", 0, 0.5, 0.25], ["W", "2b", 0, 0, 0.5], ["W", "2d", 0, 0.5, 0.75], ["O", "8i", 0.181, 0, 0.6524], ["O", "8i", 0.3242, 0, 0.0914]], "relaxed_in": "r²SCAN", "starting_structure": "a calculated one from the Alexandria database"}, "ground_state": {"method": "r²SCAN", "program": "dft", "energy_above_hull_meV_per_atom": 58, "magnetic_order": "none"}, "notes_on_the_results": {"notes": ["The crystal is so anisotropic that its polycrystal's shear modulus, and what follows from that, is only a rough guide."]}, "run_times": {"this_property": ["r²SCAN relaxation in a fixed cell for the elastic constants, 4 runs (12 atoms, 5×5×5 k-mesh): from 14 s (4 steps) to 18 s (5 steps) on 16 vCPUs, summing to 65 s.", "r²SCAN relaxation in a fixed cell for the elastic constants (12 atoms, 5×5×5 k-mesh, 2 steps): 18 s on 4 vCPUs (Intel Xeon).", "Together these used 19 vCPU-minutes."]}}